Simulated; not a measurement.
{"formula": "Li3CaZn8", "space_group": "P3m1", "property": "orbital make-up of the electronic states", "method": {"name": "r²SCAN, with Löwdin's projections of the states", "program": "our DFT code", "known_error": "In our tests on 61 crystals, our DFT code and VASP agreed within 0.05 eV on a centre and 1 point on a share nine times in ten, but another choice of orbitals often changes a share by 10 to 60% of itself, and typically moves a centre by 0.1 eV, or by 0.3 for an early metal's d and 0.7 for a metal's p."}, "notes": ["Our DFT code projects the states on free atoms' orbitals, made orthogonal by Löwdin's method, and our own script averages over energy, so counts and shares are approximate.", "A shell's centre is the mean energy of the middle 80% of its filled states, over all its element's atoms, and its marks are the means around their 10% and 90% points. Its count includes its share of the bonds, so a formally empty shell has one too.", "In our tests against measurement (in arXiv:1505.05245 and arXiv:2007.11150), r²SCAN put the d states of Zn and Cd 1.6 to 3.2 eV too high.", "Energies are from the Fermi level, and states are counted down to −17 eV. A shell may have gaps between its marks, so its centre is a mean and needn't be a level. Weight in a distant band can pull a mark far out, and the centre too.", "Densities of states are of both spins, and are converged to about 5%, except beside narrow peaks and in dips. Those at the Fermi level are averaged over about 0.1 eV, so beside a steep edge they take in its tail.", "The empty d shell of Ca is projected on for the shares, and not for the counts.", "The d shell of Ca is wide enough to take in part of the neighbours' states, so its weight at the Fermi level can be too high."], "caution": "Some of these results are doubtful; see the notes after them.", "structure": {"cell": {"a": 5.173, "c": 8.517}, "sites": [["Li", "1a", 0, 0, 0], ["Li", "1a", 0, 0, 0.3574], ["Li", "1b", "1/3", "2/3", 0.4727], ["Ca", "1b", "1/3", "2/3", 0.8553], ["Zn", "1c", "2/3", "1/3", 0.4166], ["Zn", "1c", "2/3", "1/3", 0.9213], ["Zn", "3d", 0.498, 0.502, 0.1729], ["Zn", "3d", 0.8362, 0.1638, 0.657]], "relaxed_in": "r²SCAN", "starting_structure": "a calculated one from the Alexandria database"}, "values": {"filled_shells": {"Zn 3d": {"electrons_per_atom": 10.0, "centre_eV": -7.62, "lower_mark_eV": -8.2, "upper_mark_eV": -7.1}}, "states_at_the_fermi_level_per_eV_per_atom": 0.33, "mean_states_per_eV_per_atom_in_ranges_from_the_fermi_level": {"−1.5 to 0 eV": 0.32, "−0.3 to 0 eV": 0.26, "0 to 0.3 eV": 0.39, "0 to 1.5 eV": 0.3}, "shares_at_the_fermi_level_percent": {"Ca 3d": 16, "Zn 3d": 1, "the rest": 83}, "states_at_the_fermi_level_per_eV_per_atom_of_its_element": {"Ca 3d": 0.63, "Zn 3d": 0.006}}, "ground_state": {"method": "r²SCAN", "program": "our DFT code", "energy_above_hull_meV_per_atom": 32, "magnetic_order": "none"}, "notes_on_the_results": {"notes": ["Within 1.5 eV of the Fermi level the density of states, per eV and atom and averaged over about 0.1 eV, is highest (0.42) at +0.25 eV. It stays above half of that from −2.33 to +0.68 eV, which reaches beyond those 1.5 eV. Within 1.5 eV of the Fermi level it is lowest (0.19) at +0.75 eV.", "The rest of the states lies in shells that aren't named, such as most elements' outer s, or in no orbital, as between the atoms. At the Fermi level it is so large that the named shells are a poor description. Most metals' empty p shells aren't projected on, so their neighbours' counts and shares take in part of that weight."]}, "run_times": {"this_property": ["Our DFT code, r²SCAN single point with density of states, 2 runs (12 atoms, 256 k-points, 1,800-point k-mesh for the density of states): 45 to 51 s each on 16 vCPUs (Intel Xeon).", "Of these, the runs added for the analysis of the shells (methods run: r²SCAN) used 12 vCPU-minutes.", "Of these, the runs added for the analysis of the Fermi level (methods run: r²SCAN) used 14 vCPU-minutes.", "A calculation may also rest on runs that weren't added for it."]}}